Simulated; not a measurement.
{"formula": "MoIrZn", "space_group": "P4mm", "property": "relaxed structure and formation energy", "method": {"name": "r²SCAN", "program": "dft", "known_error": "On alloys and other crystals with few anions or none in our tests, it missed measured formation enthalpies by 0.05 eV per atom and volumes by 1.5% on average. Its competing phases and elements may have used any of our builds. Put on one zero, their energies agreed within 0.13 meV per atom in nine of ten, but about one magnetic run in fifty ended in another state."}, "notes": ["A learned potential took the relaxation's first steps, and DFT finished it. No distortion of lower symmetry was looked for, except any that an order of spins or orbitals brings, so the crystal may be unstable against one.", "The values with spin–orbit coupling rest on a further run, with no atom moved. All the others leave it out.", "The hull is built from a list of measured and predicted phases of these elements, in the same method. Most of those were relaxed by a learned potential and then loosely by DFT, which in a few left the potential's cell as it was.", "In our tests the cohesive energies of 22 transition metals missed by 0.4 eV per atom on average, and a compound carries its elements' errors in proportion.", "The states at the Fermi level are averaged over about 0.1 eV.", "A label such as Mo1 counts that element's sites, in the structure's order.", "The formation energy is relative to bcc Mo, fcc Ir and hcp Zn.", "Our list of phases has no other structure of this formula, so none was compared."], "structure": {"cell": {"a": 2.793, "c": 11.074}, "sites": [["Mo", "1a", 0, 0, 0], ["Mo", "1a", 0, 0, 0.3466], ["Ir", "1b", 0.5, 0.5, 0.1668], ["Ir", "1b", 0.5, 0.5, 0.5087], ["Zn", "1a", 0, 0, 0.6686], ["Zn", "1b", 0.5, 0.5, 0.8284]], "relaxed_in": "r²SCAN", "before_relaxation": {"source": "a calculated one from the Alexandria database", "space_group": "P4mm", "cell": {"a": 2.803, "c": 11.336}, "sites": [["Mo", "1a", 0, 0, 0], ["Mo", "1a", 0, 0, 0.3419], ["Ir", "1b", 0.5, 0.5, 0.1656], ["Ir", "1b", 0.5, 0.5, 0.5023], ["Zn", "1a", 0, 0, 0.6637], ["Zn", "1b", 0.5, 0.5, 0.8295]]}}, "values": {"formation_energy_eV_per_atom": -0.216, "energy_above_hull_meV_per_atom": 58, "cohesive_energy_eV_per_atom": 4.96, "band_gap_eV": 0.0, "states_at_fermi_level_per_eV_per_atom": 0.39, "unenhanced_sommerfeld_coefficient_mJ_per_K2_per_mol_of_atoms": 0.91, "density_g_per_cm3": 13.59, "volume_Å3_per_atom": 14.4, "magnetic_order": "none", "formation_energy_with_spin_orbit_eV_per_atom": -0.211, "band_gap_with_spin_orbit_eV": 0.0, "states_at_fermi_level_with_spin_orbit_per_eV_per_atom": 0.38, "dimensions_of_bonding": 3, "is_polar": true, "nearest_neighbours_Å": {"Ir–Zn": 2.65, "Zn–Zn": 2.65, "Mo–Ir": 2.67}, "neighbours": {"Mo1": "4 Ir at 2.70 Å, 4 Zn at 2.74 Å and 4 Mo at 2.79 Å [cuboctahedron]", "Mo2": "8 Ir (4 at 2.67 and 4 at 2.80 Å) and 4 Mo at 2.79 Å [cuboctahedron]", "Ir1": "8 Mo (4 at 2.70 and 4 at 2.80 Å) and 4 Ir at 2.79 Å [cuboctahedron]", "Ir2": "4 Zn at 2.65 Å, 4 Mo at 2.67 Å and 4 Ir at 2.79 Å [cuboctahedron]", "Zn1": "8 Zn (4 at 2.65 and 4 at 2.79 Å) and 4 Ir at 2.65 Å [cuboctahedron]", "Zn2": "8 Zn (4 at 2.65 and 4 at 2.79 Å) and 4 Mo at 2.74 Å [cuboctahedron]"}, "lowest_mixture_of_other_formulas": [{"formula": "MoIr", "space_group": "Pmma", "share_of_atoms": 0.5, "formation_energy_eV_per_atom": -0.34, "structure_is_from": "the Materials Project"}, {"formula": "IrZn4", "space_group": "C2/c", "share_of_atoms": 0.417, "formation_energy_eV_per_atom": -0.25, "structure_is_by_analogy": true}, {"formula": "Mo", "share_of_atoms": 0.083}], "energy_above_that_mixture_meV_per_atom": 58}, "notes_on_the_results": {"notes": ["No lower state came from starting with parallel or opposed spins."]}, "run_times": {"relaxation_and_ground_state": ["The learned potential PET-MAD, first guess at the structure, which DFT may not use (6 atoms): 13 s on 4 vCPUs (AMD EPYC).", "r²SCAN single point, 11 runs: from 7 s (6 atoms, 392 k-points, light settings) to 34 s (12 atoms, 200 k-points, spin-polarised, light settings) on 4 vCPUs (AMD EPYC), summing to 3.0 min.", "r²SCAN relaxation (6 atoms, 484 k-points, 6 steps): 21 s on 4 vCPUs (AMD EPYC).", "r²SCAN relaxation (6 atoms, 972 k-points, 5 steps): 10 s on 16 vCPUs (AMD EPYC).", "r²SCAN single point with band energies (6 atoms, 512 k-points, bands at 241 k-points): 25 s on 4 vCPUs (AMD EPYC).", "r²SCAN single point with density of states (6 atoms, 363 k-points, 2,904-point k-mesh for the density of states): 15 s on 4 vCPUs (AMD EPYC).", "r²SCAN+SOC single point with density of states (6 atoms, 363 k-points, 2,904-point k-mesh for the density of states): 29 s on 16 vCPUs (AMD EPYC).", "Together these used 28 vCPU-minutes."]}}